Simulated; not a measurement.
{"formula": "Rb2PuTa2O7", "space_group": "I4/mmm", "property": "magnetic ground state among collinear orders", "method": {"name": "r²SCAN+U (U = 1 eV on Pu)", "program": "dft", "known_error": "Our tests don't give its error for the magnetic order of a compound of Np or Pu, and it can choose the wrong order, or give one to a crystal that really has none."}, "notes": ["The moments are spins alone, and a site's is that within a sphere whose radius is about 0.4 of its atom's shortest bond.", "The values with spin–orbit coupling rest on a further run, with no atom moved and the spins started along c. All the others leave it out. A small change in an actinide's spin doesn't show that the coupling matters little.", "The polarisation is averaged over about 0.1 eV.", "The moments on plutonium are the spins alone, without the orbital moment, which opposes the spin and is usually as large or larger. The real moments on plutonium, and their order, may be quite different, or they may vanish. With five 5f electrons plutonium's real moment is about 1 μB at most, and with six it is zero, so a larger spin here doesn't mean a larger real moment."], "caution": "Some of these results are doubtful; see the notes after them.", "values": {"magnetic_order": "ferromagnetic", "kind_of_order_is_decided_in_this_method": true, "net_moment_μB_per_formula_unit": 5.42, "magnetisation_T": 0.35, "site_moments_μB": {"Pu": 5.04}, "spin_polarisation_at_fermi_level_percent": 81, "with_spin_orbit": {"sizes_of_spin_moments_μB": {"Pu": 4.81}, "net_spin_moment_μB_per_formula_unit": 5.12}, "without_it_on_the_same_k_points": {"sizes_of_spin_moments_μB": {"Pu": 5.01}, "net_spin_moment_μB_per_formula_unit": 5.38}, "list_of_orders": [{"order": "spins opposed in all of the Pu–Pu pairs at 4.01 Å, none at 5.67 Å and half at 11.58 Å", "energy_meV_per_magnetic_atom": -2.1}, {"order": "parallel spins", "energy_meV_per_magnetic_atom": 0}, {"order": "spins opposed in none of the Pu–Pu pairs at 4.01 Å, none at 5.67 Å and all at 11.58 Å", "energy_meV_per_magnetic_atom": 0.4}, {"order": "spins opposed in 1/4 of the Pu–Pu pairs at 4.01 Å, half at 5.67 Å and 1/4 at 11.58 Å", "energy_meV_per_magnetic_atom": 7.5}, {"order": "spins opposed in half of the Pu–Pu pairs at 4.01 Å, all at 5.67 Å and half at 11.58 Å", "energy_meV_per_magnetic_atom": 16.3}]}, "structure": {"cell": {"a": 4.012, "c": 22.449}, "sites": [["Rb", "4e", 0, 0, 0.1925], ["Pu", "2a", 0, 0, 0], ["Ta", "4e", 0, 0, 0.4075], ["O", "2b", 0, 0, 0.5], ["O", "4e", 0, 0, 0.3249], ["O", "8g", 0, 0.5, 0.081]], "relaxed_in": "r²SCAN+U (U = 1 eV on Pu)", "starting_structure": "a calculated one from the Alexandria database"}, "ground_state": {"method": "r²SCAN+U", "program": "dft", "energy_above_hull_meV_per_atom": 19}, "notes_on_the_results": {"notes": ["By their coarse meshes of k-points, the list's energies can be several meV off.", "The pairs that O bridges at over 140° are Pu–O–Pu at 5.67 Å (180°).", "This is the lowest state found from seven collinear starts. The list's distances and energies, per Pu, are from rougher runs with fewer k-points, on the structure relaxed from parallel spins. With the two compared states relaxed and with the full k-points, the best other state lies 16.0 meV per Pu higher.", "The electrons with a U may settle in several states, and this is the lowest that a search found in this cell. The orbitals with a U have less symmetry than the starting structure, and the atoms were free to follow. A run that starts from free atoms' orbitals, with high parallel spins, ends instead in another metallic state. That lies 5 meV per atom above the lowest state that a search of the orbitals finds, with both on a starting guess that a learned potential had relaxed and DFT hadn't.", "The crystal comes out as a metal with its U, which suits insulators: a U favours moments, and an order of charges or orbitals that would open a gap can be missed."]}}